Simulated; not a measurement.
{"formula": "HfIrAl5", "space_group": "P4/mmm", "property": "electric field gradients and quadrupole couplings", "method": {"name": "r²SCAN", "program": "dft", "known_error": "These runs use's own PAW data, which differ from the ground state's."}, "notes": ["The gradients are for atoms at rest. Vzz is the tensor's principal value of largest size. A coupling is the size of eQVzz/h, for the isotope's tabulated quadrupole moment Q (Stone, IAEA, INDC(NDS)-0833, 2021). A site's number counts its element's sites in the structure's order.", "Spin–orbit coupling is left out, which can move the gradients at and beside Hf and Ir. In our tests it moved some heavy elements' by next to nothing, and Bi's in Bi₂Se₃ by over half."], "caution": "Some of these results are doubtful; see the notes after them.", "values": {"sites": {"Hf": {"Vzz_1e21_V_per_m2": -5.96, "asymmetry": 0.0, "isotope": "177Hf", "quadrupole_coupling_size_MHz": 486, "highest_NQR_line_MHz": 104}, "Ir": {"Vzz_1e21_V_per_m2": 9.0, "asymmetry": 0.0, "Vzz_axis": "along c", "isotope": "191Ir", "quadrupole_coupling_size_MHz": 178, "highest_NQR_line_MHz": 88.8}, "Al1": {"Vzz_1e21_V_per_m2": 1.16, "asymmetry": 0.0, "isotope": "27Al", "quadrupole_coupling_size_MHz": 4.12, "highest_NQR_line_MHz": 1.24}, "Al2": {"Vzz_1e21_V_per_m2": 4.6, "asymmetry": 0.5, "isotope": "27Al", "quadrupole_coupling_size_MHz": 16.3, "highest_NQR_line_MHz": 4.68}}}, "structure": {"cell": {"a": 4.186, "c": 6.714}, "sites": [["Hf", "1a", 0, 0, 0], ["Ir", "1b", 0, 0, 0.5], ["Al", "1c", 0.5, 0.5, 0], ["Al", "4i", 0, 0.5, 0.2966]], "relaxed_in": "r²SCAN", "starting_structure": "a calculated one from the Alexandria database"}, "ground_state": {"method": "r²SCAN", "program": "dft", "energy_above_hull_meV_per_atom": 29, "magnetic_order": "none"}, "notes_on_the_results": {"notes": ["By Löwdin's projections in the DFT code, Ir's d orbitals hold 8.28 electrons, and dxy + dx²−y² − (dxz + dyz)/2 − dz² is +0.02, with z along the axis of Vzz. These counts move charge from anions to cations, so they compare only between sites with like neighbours, and to about 0.03 electron. A positive imbalance makes Vzz more positive, but uneven p orbitals, which aren't counted, often outweigh it.", "The gradient at Ir is less sure than the known error says.", "At Hf, Al1 and Al2, a coarser mesh of k-points may change the gradient by up to a quarter, or by 0.04 × 10²¹ V/m² where it is small."]}, "run_times": {"this_property": ["r²SCAN single point with electric field gradients (7 atoms, 3,388 k-points): 77 s on 4 vCPUs (Intel Xeon).", "r²SCAN single point with electric field gradients on a coarser k-mesh as a check (7 atoms, 1,536 k-points): 15 s on 4 vCPUs (Intel Xeon).", "r²SCAN single point (7 atoms, 720 k-points): 13 s on 4 vCPUs (AMD EPYC).", "Together these used 7.0 vCPU-minutes."]}}